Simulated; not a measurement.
{"material": "amorphous SiO₂/largely crystalline HfO₂ with an oxide layer of 75% Gd and 25% Ra", "family": "dipole layers between amorphous silica and largely crystalline hafnia", "design": {"dopant": "Gd", "codopant": "Ra", "share": 25}, "added_cations_1e14_per_cm2": {"Gd": 5.44, "Ra": 1.81}, "method": "Learned potentials made this structure. NEP89 quenched the two films, and PET-MAD relaxed them, and then, with every mass set to 25 u, melted the middle of the stack at 5000 K, held it at 3200 K for 4.5 ps, cooled it to 1400 K in 9 ps and then to 100 K, and relaxed it. r²SCAN in VASP at 420 eV (PAW, Γ point, dipole correction) then relaxed it for up to 12 steps, towards 0.12 eV/Å. Atoms tagged 0 stayed where the potentials put them, and those tagged 2 moved as one body. A threshold shift is the vacuum step of a blank, which is the same stack with a layer of HfO₂, less this stack's. The learned potential is poor for open 4f shells, so it melted Y in place of Gd, and only the DFT relaxation tells the two apart. There Gd is trivalent, with its 4f electrons held in the core, so their levels are left out of the gap. Our DFT code has no PAW file of Eu, Gd or Yb with 4f in the core, so VASP calculated these cells. The undoped ones are our DFT code's.", "check_against_measurements": "This method missed its check: for six elements, differences between mean shifts were 0.32 V off, where 0.25 was allowed and predicting no change gives 0.44. That supports a large change's direction, and not its size. The other quantities are unchecked. Measured with Gd alone, in other stacks: about −0.35 V from a cap of unknown dose, though +0.11 V without the gate's silicon overlayer (Caraveo-Frescas et al., Applied Physics Letters, 2012). No measured shift was compared for Ra.", "limits": "There is no silicon channel, gate metal or fixed charge, and the layer was put at the interface by hand. The potentials have no explicit long-range electrostatics. PET-MAD's energies favour large dipoles more than r²SCAN's do, so it probably exaggerates differences between layers. The slab's free faces can set its gap. The melt's height is fixed by an assumed volume for each oxide, which the added thickness mostly repeats.", "note": "This is one small glass. Its step scatters from glass to glass by 0.6 to 1.2 V, depending on the layer, so only the mean of many is a prediction. A state's shares are of its weight inside VASP's PAW spheres, and another division would give other shares.", "zero_of_the_shifts": "The blank only adds HfO₂ to HfO₂, which should shift nothing, yet its vacuum step lies 0.26 ± 0.05 V from that of the stack with no layer, for an unknown cause. So the zero of these shifts is unsure by about that much, and those from the blank were mostly more negative than the measured ones.", "threshold_shift_of_all_cells_V": {"mean": -0.665, "standard_error": 0.073, "cells": 128, "mean_from_the_stack_with_no_layer": -0.4}, "r2SCAN": {"vacuum_step_hafnia_less_silica_eV": -1.036, "slab_gap_eV": 4.256, "highest_filled_state_shares": {"O": 0.9, "Si": 0.0, "Hf": 0.07, "Gd": 0.03, "Ra": 0.0}, "lowest_empty_state_shares": {"O": 0.18, "Si": 0.01, "Hf": 0.18, "Gd": 0.6, "Ra": 0.03}, "threshold_shift_V": -0.379, "largest_force_left_eV_per_angstrom": 0.058, "dopants": {"Gd": {"effective_coordination_number": 4.69, "oxygen_bond_angstrom": 2.261, "share_of_its_oxygens_on_Si": 0.52, "share_of_its_oxygens_on_Hf": 0.52}, "Ra": {"effective_coordination_number": 6.94, "oxygen_bond_angstrom": 2.831, "share_of_its_oxygens_on_Si": 0.0, "share_of_its_oxygens_on_Hf": 1.0}}, "Si_O_Si_bridges": 43, "oxygens_on_one_Si": 10, "O_O_bonds": 0}, "structure_from_the_learned_potentials": {"cell_angstrom": [10.5, 10.5, 30.0], "elements": "O O O O O Si Si O Si Si Si O Si Si O O O Si O Si Si O O Si Si Si O O O O O Si O O O O O O O O Si O O O Si O O O O O O O O Si O O O Si Si O Si Si Si O Si O Si O O O O O Hf O O O Hf O Hf O O O O O O O Hf O O O Hf Hf O O O O Hf O O O O O O Hf Hf O Hf O Hf O O Hf O O Hf Hf O O Hf O Hf O Hf O Hf O Hf O O Hf O Hf O O Hf O O O O O O O Hf Hf O Gd O O Gd Ra O Gd Gd O O O O O Gd O Ra O Gd", "tags": "1010110000001111001011010011000100110011101000010101110010110100101101102112222212121122122122212121111111122221112221122112111222121212212112111111111111111111111", "positions_angstrom": [[9.771, 7.43, 10.906], [6.463, 9.793, 5.488], [8.338, 5.838, 12.495], [7.145, 3.904, 5.869], [5.596, 5.636, 12.651], [9.325, 0.781, 9.237], [5.062, 9.721, 6.326], [4.737, 3.018, 6.412], [2.286, 0.317, 6.405], [1.471, 7.931, 7.674], [6.609, 5.971, 8.761], [3.157, 4.156, 8.142], [1.688, 4.659, 12.235], [9.674, 5.94, 11.558], [1.201, 8.039, 9.236], [1.229, 3.235, 12.769], [5.326, 6.929, 8.386], [5.747, 4.28, 6.603], [10.135, 9.855, 13.162], [3.699, 2.698, 7.601], [0.26, 8.632, 10.378], [4.595, 3.67, 11.008], [3.79, 0.089, 5.769], [4.895, 3.184, 15.151], [8.681, 3.822, 6.436], [6.807, 9.943, 8.755], [9.88, 9.944, 9.986], [3.168, 5.084, 12.93], [4.597, 8.189, 6.216], [6.177, 4.528, 8.154], [0.676, 4.201, 8.78], [4.004, 2.217, 10.364], [8.748, 3.639, 8.056], [8.982, 10.395, 5.549], [0.469, 5.716, 12.519], [6.787, 5.994, 10.357], [1.889, 9.407, 7.117], [8.011, 6.479, 8.04], [9.744, 2.178, 9.988], [7.697, 0.741, 9.205], [2.126, 4.026, 9.413], [4.516, 2.015, 8.82], [4.364, 4.643, 15.526], [9.978, 0.842, 7.765], [9.97, 1.032, 6.149], [5.452, 10.163, 7.865], [8.366, 7.775, 5.726], [2.412, 2.576, 10.104], [2.732, 6.909, 7.422], [1.391, 9.037, 11.444], [0.962, 0.732, 5.541], [5.026, 3.137, 13.492], [4.247, 1.063, 11.4], [1.164, 9.366, 12.995], [9.45, 2.54, 5.789], [2.49, 1.681, 7.279], [4.447, 8.783, 12.222], [7.912, 9.303, 6.067], [5.963, 9.154, 11.758], [6.332, 9.268, 10.169], [9.066, 6.73, 6.78], [6.906, 6.318, 11.924], [4.341, 6.862, 7.077], [4.889, 5.607, 6.172], [4.602, 4.327, 12.473], [9.337, 5.275, 6.099], [9.746, 3.678, 9.323], [6.457, 10.321, 12.791], [0.046, 7.358, 7.11], [2.098, 5.028, 10.685], [9.414, 4.756, 10.485], [7.828, 9.237, 7.7], [9.629, 9.455, 22.972], [2.381, 10.175, 16.976], [4.245, 4.361, 18.903], [0.242, 0.705, 22.693], [6.96, 7.704, 24.063], [5.809, 2.455, 24.502], [4.37, 2.453, 22.983], [3.001, 9.446, 24.445], [2.068, 3.56, 17.497], [0.557, 5.955, 24.508], [0.762, 1.822, 16.095], [5.81, 5.958, 24.502], [4.835, 1.752, 17.872], [10.148, 4.323, 18.832], [6.961, 4.206, 24.068], [3.0, 5.95, 24.456], [9.302, 9.349, 20.846], [0.242, 4.203, 22.696], [9.626, 2.455, 22.975], [8.712, 4.316, 20.186], [2.964, 0.703, 22.497], [5.489, 4.203, 22.687], [3.0, 2.445, 24.461], [10.031, 9.232, 16.046], [9.628, 5.955, 22.971], [2.751, 1.12, 19.193], [0.557, 2.452, 24.512], [7.591, 0.143, 17.156], [2.992, 7.663, 18.625], [2.76, 7.132, 15.968], [5.334, 7.191, 17.685], [2.839, 1.64, 17.157], [8.27, 7.498, 20.303], [1.591, 8.032, 13.817], [6.99, 8.606, 17.519], [5.491, 7.701, 22.677], [4.372, 5.951, 22.982], [2.967, 7.691, 22.497], [8.248, 2.459, 24.44], [4.725, 7.764, 19.744], [0.049, 5.316, 15.955], [9.422, 2.469, 20.848], [1.709, 7.7, 24.082], [1.707, 4.2, 24.088], [8.217, 4.205, 22.483], [7.102, 3.464, 19.159], [5.532, 4.32, 20.281], [8.217, 0.709, 22.483], [6.958, 0.706, 24.066], [9.662, 6.012, 20.857], [4.742, 0.72, 19.687], [8.248, 9.456, 24.433], [9.613, 0.549, 16.73], [4.693, 2.489, 20.842], [8.631, 0.676, 20.285], [2.964, 4.193, 22.504], [0.558, 9.453, 24.51], [4.374, 9.451, 22.974], [6.599, 8.434, 19.862], [1.709, 0.701, 24.084], [8.976, 1.028, 14.813], [0.245, 7.706, 22.688], [0.058, 3.708, 17.002], [5.809, 9.455, 24.496], [8.249, 5.959, 24.435], [4.354, 9.122, 14.981], [8.219, 7.703, 22.481], [8.65, 7.841, 18.377], [4.536, 6.056, 20.851], [5.487, 0.705, 22.681], [6.897, 2.06, 17.586], [3.745, 8.771, 16.864], [2.05, 0.15, 13.474], [0.371, 1.55, 13.852], [8.848, 2.564, 17.128], [3.818, 1.93, 15.33], [3.75, 7.391, 13.831], [1.824, 3.355, 20.24], [4.197, 9.491, 20.733], [0.562, 7.381, 15.682], [8.141, 9.631, 14.165], [5.037, 9.632, 18.183], [6.823, 0.902, 19.577], [9.955, 0.558, 18.79], [7.169, 5.707, 20.27], [7.272, 8.326, 15.638], [4.282, 0.433, 13.452], [6.898, 7.889, 12.295], [1.373, 9.342, 19.815], [6.285, 2.808, 15.848], [3.638, 5.538, 17.291]]}, "structure_after_r2SCAN": {"cell_angstrom": [10.5, 10.5, 30.0], "elements": "O O O O O Si Si O Si Si Si O Si Si O O O Si O Si Si O O Si Si Si O O O O O Si O O O O O O O O Si O O O Si O O O O O O O O Si O O O Si Si O Si Si Si O Si O Si O O O O O Hf O O O Hf O Hf O O O O O O O Hf O O O Hf Hf O O O O Hf O O O O O O Hf Hf O Hf O Hf O O Hf O O Hf Hf O O Hf O Hf O Hf O Hf O Hf O O Hf O Hf O O Hf O O O O O O O Hf Hf O Gd O O Gd Ra O Gd Gd O O O O O Gd O Ra O Gd", "tags": "1010110000001111001011010011000100110011101000010101110010110100101101102112222212121122122122212121111111122221112221122112111222121212212112111111111111111111111", "positions_angstrom": [[9.833, 7.5, 10.96], [6.463, 9.793, 5.488], [8.406, 5.865, 12.494], [7.145, 3.904, 5.869], [5.675, 5.738, 12.615], [9.324, 0.807, 9.243], [5.062, 9.721, 6.326], [4.737, 3.018, 6.412], [2.286, 0.317, 6.405], [1.471, 7.931, 7.674], [6.609, 5.971, 8.761], [3.157, 4.156, 8.142], [1.798, 4.769, 12.205], [9.743, 5.99, 11.563], [1.187, 8.056, 9.227], [1.396, 3.328, 12.726], [5.326, 6.929, 8.386], [5.747, 4.28, 6.603], [10.355, 9.889, 13.225], [3.699, 2.698, 7.601], [0.305, 8.695, 10.391], [4.643, 3.748, 10.971], [3.79, 0.089, 5.769], [5.119, 3.439, 15.127], [8.681, 3.822, 6.436], [6.807, 9.943, 8.755], [9.891, 9.983, 9.997], [3.272, 5.182, 12.883], [4.597, 8.189, 6.216], [6.177, 4.528, 8.154], [0.676, 4.201, 8.78], [4.046, 2.273, 10.373], [8.748, 3.639, 8.056], [8.982, 10.395, 5.549], [0.547, 5.776, 12.506], [6.843, 6.02, 10.342], [1.889, 9.407, 7.117], [8.011, 6.479, 8.04], [9.732, 2.208, 9.988], [7.695, 0.752, 9.188], [2.132, 4.052, 9.412], [4.516, 2.015, 8.82], [4.594, 4.935, 15.429], [9.978, 0.842, 7.765], [9.97, 1.032, 6.149], [5.452, 10.163, 7.865], [8.366, 7.775, 5.726], [2.444, 2.619, 10.126], [2.732, 6.909, 7.422], [1.488, 9.155, 11.378], [0.962, 0.732, 5.541], [5.195, 3.285, 13.466], [4.344, 1.155, 11.427], [1.382, 9.426, 12.954], [9.45, 2.54, 5.789], [2.49, 1.681, 7.279], [4.582, 8.89, 12.289], [7.912, 9.303, 6.067], [6.083, 9.226, 11.774], [6.368, 9.274, 10.164], [9.066, 6.73, 6.78], [6.998, 6.382, 11.901], [4.341, 6.862, 7.077], [4.889, 5.607, 6.172], [4.692, 4.428, 12.426], [9.337, 5.275, 6.099], [9.743, 3.706, 9.331], [6.629, 10.419, 12.745], [0.046, 7.358, 7.11], [2.146, 5.11, 10.634], [9.458, 4.818, 10.473], [7.828, 9.237, 7.7], [9.979, 9.766, 22.923], [2.657, 10.446, 17.024], [4.625, 4.647, 18.87], [0.592, 1.016, 22.644], [7.31, 8.016, 24.014], [6.159, 2.766, 24.453], [4.719, 2.764, 22.934], [3.351, 9.758, 24.396], [2.34, 3.819, 17.465], [0.907, 6.267, 24.459], [1.016, 2.022, 16.144], [6.159, 6.27, 24.453], [5.13, 1.998, 17.857], [10.447, 4.611, 18.771], [7.311, 4.517, 24.019], [3.35, 6.261, 24.407], [9.615, 9.653, 20.816], [0.592, 4.514, 22.647], [9.976, 2.766, 22.926], [9.044, 4.606, 20.143], [3.314, 1.015, 22.448], [5.839, 4.514, 22.638], [3.35, 2.757, 24.412], [10.25, 9.51, 16.011], [9.978, 6.266, 22.922], [3.077, 1.461, 19.224], [0.907, 2.764, 24.463], [7.817, 0.388, 17.087], [3.272, 7.929, 18.687], [2.923, 7.413, 16.03], [5.58, 7.478, 17.674], [3.105, 1.886, 17.212], [8.612, 7.794, 20.256], [1.835, 8.073, 13.733], [7.252, 8.845, 17.515], [5.84, 8.012, 22.628], [4.722, 6.262, 22.933], [3.317, 8.002, 22.448], [8.598, 2.77, 24.391], [5.029, 8.049, 19.732], [0.294, 5.504, 15.901], [9.758, 2.766, 20.813], [2.059, 8.012, 24.033], [2.057, 4.511, 24.039], [8.567, 4.516, 22.434], [7.432, 3.721, 19.15], [5.891, 4.615, 20.257], [8.567, 1.02, 22.434], [7.308, 1.017, 24.017], [9.981, 6.303, 20.821], [5.047, 1.03, 19.683], [8.598, 9.767, 24.384], [9.86, 0.787, 16.753], [5.046, 2.796, 20.819], [8.942, 0.978, 20.262], [3.314, 4.504, 22.455], [0.908, 9.764, 24.46], [4.724, 9.763, 22.925], [6.92, 8.669, 19.8], [2.059, 1.012, 24.035], [9.214, 1.271, 14.817], [0.595, 8.017, 22.639], [0.317, 3.93, 16.97], [6.159, 9.766, 24.447], [8.599, 6.27, 24.386], [4.614, 9.288, 15.051], [8.569, 8.014, 22.432], [8.935, 8.084, 18.323], [4.894, 6.342, 20.827], [5.837, 1.016, 22.632], [7.167, 2.324, 17.558], [3.973, 9.01, 16.936], [2.287, 0.188, 13.454], [0.644, 1.654, 13.893], [9.109, 2.8, 17.132], [4.04, 2.2, 15.377], [4.015, 7.469, 13.933], [2.187, 3.786, 20.227], [4.564, 9.793, 20.726], [0.733, 7.603, 15.642], [8.339, 9.865, 14.224], [5.29, 9.901, 18.204], [7.138, 1.168, 19.533], [10.221, 0.806, 18.768], [7.518, 5.993, 20.217], [7.543, 8.461, 15.659], [4.498, 0.582, 13.52], [7.009, 7.946, 12.264], [1.766, 9.708, 19.997], [6.518, 3.096, 15.832], [3.816, 5.746, 17.276]]}, "run_times": ["melt and quench of 2 cells with the learned potential PET-MAD, 64 runs (163 atoms): 2,218 to 5,334 s each on 4 vCPUs (AMD EPYC, Intel Xeon).", "r²SCAN relaxation in VASP, 128 runs (163 atoms): 1,166 to 4,806 s each on 16 vCPUs (AMD EPYC, Intel Xeon).", "HSE06 single point in VASP, 4 runs (163 atoms): 1,309 to 2,585 s each on 16 vCPUs (AMD EPYC, Intel Xeon)."]}